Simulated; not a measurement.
{"formula": "Cs4CuAuAs2", "space_group": "C2/m", "property": "relaxed structure and formation energy", "method": {"name": "r²SCAN+rVV10", "program": "dft"}, "notes": ["A learned potential took the relaxation's first steps, and DFT finished it. No distortion of lower symmetry was looked for, except any that an order of spins or orbitals brings, so the crystal may be unstable against one.", "The values with spin–orbit coupling rest on a further run, with no atom moved. All the others leave it out.", "The hull is built from a list of measured and predicted phases of these elements, in the same method. Most of those were relaxed by a learned potential and then loosely by DFT, which in a few left the potential's cell as it was.", "In our tests the cohesive energies of 22 transition metals missed by 0.4 eV per atom on average, and a compound carries its elements' errors in proportion.", "The formation energy is relative to bcc Cs, fcc Cu, fcc Au and grey As.", "Our list of phases has no other structure of this formula, so none was compared."], "caution": "Some of these results are doubtful; see the notes after them.", "structure": {"cell": {"a": 7.751, "b": 11.065, "c": 6.418, "beta": 90.99}, "sites": [["Cs", "8j", 0.1533, 0.3305, 0.2522], ["Cu", "2a", 0, 0, 0], ["Au", "2c", 0, 0, 0.5], ["As", "4i", 0.2317, 0, 0.2338]], "relaxed_in": "r²SCAN+rVV10", "before_relaxation": {"source": "a calculated one from the Open Quantum Materials Database", "space_group": "C2/m", "cell": {"a": 7.843, "b": 11.216, "c": 6.735, "beta": 90.46}, "sites": [["Cs", "8j", 0.1561, 0.3313, 0.2498], ["Cu", "2a", 0, 0, 0], ["Au", "2c", 0, 0, 0.5], ["As", "4i", 0.2256, 0, 0.2331]]}}, "values": {"formation_energy_eV_per_atom": -0.537, "energy_above_hull_meV_per_atom": 0, "cohesive_energy_eV_per_atom": 2.68, "band_gap_eV": 1.03, "gap_is_direct": false, "least_direct_gap_eV": 1.21, "density_g_per_cm3": 5.68, "volume_Å3_per_atom": 34.39, "magnetic_order": "none", "formation_energy_with_spin_orbit_eV_per_atom": -0.535, "band_gap_with_spin_orbit_eV": 1.0, "least_direct_gap_with_spin_orbit_eV": 1.16, "dimensions_of_bonding": 3, "is_polar": false, "nearest_neighbours_Å": {"Cu–As": 2.32, "Au–As": 2.5, "Cs–Au": 3.62}, "neighbours": {"Cs": "2 Au at 3.62 and 4.17 Å, 2 Cu at 3.68 and 4.16 Å, 4 As at 3.71 to 3.88 Å and 7 Cs at 3.75 to 4.27 Å", "Cu": "2 As at 2.32 Å (180° apart), 2 Au at 3.21 Å and 8 Cs (4 at 3.68 and 4 at 4.16 Å)", "Au": "2 As at 2.50 Å (180° apart), 2 Cu at 3.21 Å and 8 Cs (4 at 3.62 and 4 at 4.17 Å)", "As": "1 Cu at 2.32 Å, 1 Au at 2.50 Å (Cu–As–Au 83°) and 8 Cs at 3.71 to 3.88 Å"}, "lowest_mixture_of_other_formulas": [{"formula": "Cs2AuAs", "space_group": "Cmcm", "share_of_atoms": 0.5, "formation_energy_eV_per_atom": -0.623, "structure_is_by_analogy": true}, {"formula": "Cs2CuAs", "space_group": "Cmcm", "share_of_atoms": 0.5, "formation_energy_eV_per_atom": -0.447, "structure_is_by_analogy": true}], "energy_above_that_mixture_meV_per_atom": -2}, "notes_on_the_results": {"notes": ["The relaxed crystal is itself among the listed phases, one from OQMD.", "No moments survive from a start with parallel spins.", "The band gap is indirect, from Γ to the zone-boundary point k = (0.5, 0.5, 0). The least direct gap lies at Γ. Here k is in the reciprocal axes of the conventional cell.", "At its size, the gap in r²SCAN+rVV10 is typically 20 to 40% too narrow, by our tests, and can be under half the real one."], "on_the_method": {"known_error": "On compounds with a large volume per atom in our tests, it missed measured formation enthalpies by 0.06 eV per atom and volumes by 1.7% on average. Its competing phases and elements may have used any of our builds. Put on one zero, their energies agreed within 0.13 meV per atom in nine of ten, but about one magnetic run in fifty ended in another state."}}, "run_times": {"relaxation_and_ground_state": ["The learned potential PET-MAD, first guess at the structure, which DFT may not use (8 atoms): 14 s on 4 vCPUs (AMD EPYC).", "r²SCAN+rVV10 single point, 3 runs (8 atoms): from 11 s (3×3×3 k-mesh) to 34 s (144 k-points) on 4 vCPUs (Intel Xeon), summing to 65 s.", "r²SCAN+rVV10 relaxation (8 atoms, 36 k-points, 7 steps): 26 s on 4 vCPUs (Intel Xeon).", "r²SCAN+rVV10 single point with band energies (8 atoms, 36 k-points, bands at 79 k-points): 6 s on 16 vCPUs (AMD EPYC).", "r²SCAN+rVV10 single point with band energies (8 atoms, 36 k-points, bands at 42 k-points): 28 s on 4 vCPUs (Intel Xeon).", "r²SCAN+rVV10+SOC single point with band energies (8 atoms, 3×3×3 k-mesh, bands at 11 k-points): 7 s on 16 vCPUs (AMD EPYC).", "Together these used 12 vCPU-minutes."]}}